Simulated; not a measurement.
{"formula": "Ca4Ag5Ge3", "space_group": "Cm", "property": "electric field gradients and quadrupole couplings", "method": {"name": "r²SCAN", "program": "dft", "known_error": "In our tests on 74 crystals, 83 quadrupole couplings of various elements lay typically 10% from the measured ones, and within 25% four times in five, though small ones can be far off."}, "notes": ["The gradients are for atoms at rest. Vzz is the tensor's principal value of largest size. A coupling is the size of eQVzz/h, for the isotope's tabulated quadrupole moment Q (Stone, IAEA, INDC(NDS)-0833, 2021). A site's number counts its element's sites in the structure's order."], "caution": "Some of these results are doubtful; see the notes after them.", "structure": {"cell": {"a": 10.708, "b": 4.608, "c": 10.67, "beta": 94.97}, "sites": [["Ca", "2a", 0, 0, 0], ["Ca", "2a", 0.2085, 0, 0.2901], ["Ca", "2a", 0.4985, 0, 0.5037], ["Ca", "2a", 0.704, 0, 0.794], ["Ag", "2a", 0.2007, 0, 0.5856], ["Ag", "2a", 0.4125, 0, 0.7954], ["Ag", "2a", 0.4898, 0, 0.192], ["Ag", "2a", 0.7208, 0, 0.0874], ["Ag", "2a", 0.9139, 0, 0.3036], ["Ge", "2a", 0.2923, 0, 1.0017], ["Ge", "2a", 0.7985, 0, 0.5162], ["Ge", "2a", 0.9851, 0, 0.6991]], "relaxed_in": "r²SCAN", "starting_structure": "a guess, made by putting other elements into another crystal's structure, and relaxing or resizing it with learned potentials"}, "values": {"sites": {"Ca1": {"Vzz_1e21_V_per_m2": 0.55, "asymmetry": 0.51, "Vzz_axis": "at 51° to its shortest bond (to Ag)", "isotope": "43Ca", "quadrupole_coupling_size_MHz": 0.539, "highest_NQR_line_MHz": 0.112}, "Ca2": {"Vzz_1e21_V_per_m2": 0.36, "asymmetry": 0.87, "Vzz_axis": "towards a neighbouring Ge", "isotope": "43Ca", "quadrupole_coupling_size_MHz": 0.351, "highest_NQR_line_MHz": 0.069}, "Ca3": {"Vzz_1e21_V_per_m2": 0.53, "asymmetry": 0.62, "Vzz_axis": "at 60° to its shortest bond (to Ge)", "isotope": "43Ca", "quadrupole_coupling_size_MHz": 0.528, "highest_NQR_line_MHz": 0.109}, "Ca4": {"Vzz_1e21_V_per_m2": -0.45, "asymmetry": 0.77, "Vzz_axis": "at 13° to its shortest bond (to Ag)", "isotope": "43Ca", "quadrupole_coupling_size_MHz": 0.444, "highest_NQR_line_MHz": 0.089}, "Ag1": {"Vzz_1e21_V_per_m2": 16.5, "asymmetry": 0.11}, "Ag2": {"Vzz_1e21_V_per_m2": 14.6, "asymmetry": 0.09}, "Ag3": {"Vzz_1e21_V_per_m2": 5.7, "asymmetry": 0.68}, "Ag4": {"Vzz_1e21_V_per_m2": -10.6, "asymmetry": 0.85}, "Ag5": {"Vzz_1e21_V_per_m2": -11.1, "asymmetry": 0.71}, "Ge1": {"Vzz_1e21_V_per_m2": 3.26, "asymmetry": 0.38, "isotope": "73Ge", "quadrupole_coupling_size_MHz": 15.4, "highest_NQR_line_MHz": 2.54}, "Ge2": {"Vzz_1e21_V_per_m2": 7.41, "asymmetry": 0.08, "isotope": "73Ge", "quadrupole_coupling_size_MHz": 35.1, "highest_NQR_line_MHz": 5.85}, "Ge3": {"Vzz_1e21_V_per_m2": 7.48, "asymmetry": 0.15, "isotope": "73Ge", "quadrupole_coupling_size_MHz": 35.5, "highest_NQR_line_MHz": 5.9}}}, "ground_state": {"method": "r²SCAN", "program": "dft", "energy_above_hull_meV_per_atom": 14, "magnetic_order": "none"}, "notes_on_the_results": {"notes": ["At Ag1, Ag2, Ag3, Ag4, Ag5, Ge1, Ge2 and Ge3, a coarser mesh of k-points may change the gradient by up to a quarter, or by 0.04 × 10²¹ V/m² where it is small.", "Where the asymmetry is near 1, Vzz's sign and axis say little."]}, "run_times": {"this_property": ["r²SCAN single point with electric field gradients, 2 runs (12 atoms): 19 s (384 k-points) and 44 s (800 k-points) on 16 vCPUs (AMD EPYC)."]}}